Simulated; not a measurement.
{"formula": "NiMnTe4", "space_group": "P2/m", "property": "electric field gradients and quadrupole couplings", "method": {"name": "r²SCAN+rVV10", "program": "our DFT code", "known_error": "In our tests on 74 crystals, none a known magnet or with a U, 83 quadrupole couplings lay typically 10% from the measured ones, but small ones can be far off, and in four salts with nearly degenerate d orbitals Fe's Mössbauer splittings were mostly 1.6 to 3 times too large."}, "notes": ["The gradients are for atoms at rest. Vzz is the tensor's principal value of largest size. A coupling is the size of eQVzz/h, for the isotope's tabulated quadrupole moment Q (Stone, IAEA, INDC(NDS)-0833, 2021). A site's number counts its element's sites in the structure's order.", "Spin–orbit coupling is left out, which can move the gradients at and beside Te. In our tests it moved some heavy elements' by next to nothing, and Bi's in Bi₂Se₃ by over half.", "The gradient at Ni is less sure than the known error says. In our repeats of gradients over 0.3 × 10²¹ V/m² that passed our other checks, our DFT code's and VASP's sizes differed by over a quarter at 17 of 48 sites of Ni and 12 of 44 of Ir, against 4% of all others.", "The gradients are those of the magnetic state, whose order, uneven filling of the orbitals or slight distortion can give a site a gradient or an asymmetry that the structure's symmetry forbids. Where it makes a site's atoms differ, the largest is given. An NQR line leaves out the hyperfine field of that order, which would split it.", "The remaining notes are on the crystal's structure and ground state.", "r²SCAN+rVV10 can give a metal moments that are too large, or that the real one lacks, and can choose the wrong order."], "caution": "Some of these results are doubtful; see the notes after them.", "structure": {"cell": {"a": 5.582, "b": 3.889, "c": 6.769, "beta": 90.87}, "sites": [["Ni", "1a", 0, 0, 0], ["Mn", "1f", 0, 0.5, 0.5], ["Te", "2m", 0.2624, 0, 0.3278], ["Te", "2n", 0.2391, 0.5, 0.8493]], "relaxed_in": "r²SCAN+rVV10", "starting_structure": "a calculated one from the Alexandria database"}, "values": {"sites": {"Ni": {"Vzz_1e21_V_per_m2": 0.62, "asymmetry": 0.19, "isotope": "61Ni", "quadrupole_coupling_size_MHz": 2.41, "highest_NQR_line_MHz": 1.21}, "Mn": {"Vzz_1e21_V_per_m2": -1.08, "asymmetry": 0.8, "Vzz_axis": "at 34° to its shortest bond (to Te)", "isotope": "55Mn", "quadrupole_coupling_size_MHz": 8.63, "highest_NQR_line_MHz": 2.36}, "Te1": {"Vzz_1e21_V_per_m2": 16.7, "asymmetry": 0.2}, "Te2": {"Vzz_1e21_V_per_m2": 14.2, "asymmetry": 0.87}}}, "ground_state": {"method": "r²SCAN+rVV10", "program": "our DFT code", "energy_above_hull_meV_per_atom": 35, "magnetic_order": "ferromagnetic"}, "notes_on_the_results": {"notes": ["By Löwdin's projections, Mn's d orbitals hold 5.53 electrons, and dxy + dx²−y² − (dxz + dyz)/2 − dz² is −0.01, with z along the axis of Vzz. These counts move charge from anions to cations, so they compare only between sites with like neighbours, and to about 0.03 electron. A positive imbalance makes Vzz more positive, but uneven p orbitals, which aren't counted, often outweigh it.", "At Ni, Te1 and Te2, a coarser mesh of k-points may change the gradient by up to a quarter, or by 0.04 × 10²¹ V/m² where it is small.", "Where the asymmetry is near 1, Vzz's sign and axis say little."]}, "run_times": {"this_property": ["Our DFT code, r²SCAN+rVV10 single point with electric field gradients, 2 runs (6 atoms, spin-polarised): 84 s (1,260 k-points) and 2.3 min (2,700 k-points) on 16 vCPUs (AMD EPYC).", "Our DFT code, r²SCAN+rVV10 single point (6 atoms, 672 k-points, spin-polarised): 54 s on 16 vCPUs (AMD EPYC).", "Together these used 73 vCPU-minutes."]}}